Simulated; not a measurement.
{"formula": "FrRbAt2O6", "space_group": "Pm", "property": "spin–orbit splittings at the band edges", "method": {"name": "r²SCAN with spin–orbit coupling", "program": "dft", "known_error": "In our tests on 11 semiconductors with no atom heavier than tellurium, r²SCAN's split-off energies were typically 5% under the measured ones (in Carrier and Wei, arXiv:cond-mat/0403409), while its gaps are usually too narrow, and its spin splittings have had only one test against measurement (Sakano et al., arXiv:1205.3005)."}, "notes": ["The bands, and so the gap, were made self-consistent with spin–orbit coupling, with no atom moved.", "Coordinates of k are in the reciprocal axes of the conventional cell.", "The remaining notes are on the crystal's structure and ground state.", "Nearly all the compounds of At and Fr from which the hull is built are copies of like elements' compounds, so a missing competing phase is likelier than usual.", "Spin–orbit coupling, left out unless a result names it, is strong in At. In our r²SCAN tests it raised four astatides' formation energies by 0.2 eV per At atom, lowered KAtF₄'s by as much, and narrowed the astatides' gaps by up to 0.9 eV.", "The gap in r²SCAN is typically 20 to 30% too narrow, by our tests.", "With spin–orbit coupling a gap in r²SCAN is usually too narrow, so it needn't be nearer the real one than the gap without."], "structure": {"cell": {"a": 4.526, "b": 6.502, "c": 6.501, "beta": 90.31}, "sites": [["Fr", "1a", 0, 0, 0], ["Rb", "1b", -0.0018, 0.5, 0.5058], ["At", "1a", 0.5158, 0, 0.5135], ["At", "1b", 0.4829, 0.5, 0.0182], ["O", "1a", 0.945, 0, 0.4902], ["O", "1b", 0.0542, 0.5, 0.9873], ["O", "2c", 0.494, 0.2273, 0.7074], ["O", "2c", 0.5039, 0.2807, 0.2197]], "relaxed_in": "r²SCAN", "starting_structure": "a guess, made by putting other elements into another crystal's structure, with its cell estimated from like compounds, by learned potentials and a fit to DFT's volumes"}, "values": {"r²SCAN_gap_without_the_coupling_eV": 2.43, "r²SCAN_gap_with_the_coupling_eV": 1.54, "valence_top_at": "near k = (0.5, 0.11, 0)", "conduction_bottom_at": "near k = (0.47, 0.11, 0)", "valence_spin_splitting_meV": 250, "valence_spin_splitting_coefficient_α_eV_Å": 1.4, "conduction_spin_splitting_meV": 540, "conduction_spin_splitting_coefficient_α_eV_Å": 2.7}, "ground_state": {"method": "r²SCAN", "program": "dft", "energy_above_hull_meV_per_atom": 10, "magnetic_order": "none"}, "notes_on_the_results": {"notes": ["Without the coupling, the conduction edge at the zone-boundary point k = (0.5, 0, 0) has three levels within 391 meV. With it, the second pair of levels there lies 1.43 eV higher than the first, and the third 1.52 eV higher. The closest fit to one threefold level has a split-off energy of 1.45 eV. That doesn't count as a value, since levels so far apart may be unrelated, and fit by chance.", "Without the coupling, the valence edge isn't a threefold level that lies clear of the other bands, so it gets no split-off energy.", "Spins at the valence edge: the band's two branches lie 246 meV apart. The edge lies 0.106 Å⁻¹ from the zone-boundary point k = (0.5, 0, 0), where time reversal makes them meet, and 88 meV higher than the band there. Near that point they part by 2αk, with a linear coefficient α of 1.39 eV Å along [0 1 0], 1.29 along [1 0 0], and next to nothing at right angles to both. The spins circle round the point at right angles to k, in Rashba's pattern. Their component along any one axis makes up at most 52% of their squared length, with each direction of k weighted by its splitting squared. Rashba's pattern makes up 100% of the spins' squared length, with the same weights.", "Spins at the conduction edge: the band's two branches lie 542 meV apart. The edge lies 0.120 Å⁻¹ from the zone-boundary point k = (0.5, 0, 0), where time reversal makes them meet, and 184 meV lower than the band there. Near that point they part by 2αk, with a linear coefficient α of 2.68 eV Å along [0 1 0], 2.42 along [1 0 0], and next to nothing at right angles to both. The spins circle round the point at right angles to k, in Rashba's pattern. Their component along any one axis makes up at most 76% of their squared length, with each direction of k weighted by its splitting squared. But the spin–orbit field that splits the branches keeps less to one axis than the spins do, since they follow it more fully along some axes than along others. The field's share, which is the largest α² over the sum of α² along α's three principal axes, is 55%, and counts as the overall share. Rashba's pattern makes up 93% of the spins' squared length, with the same weights."]}, "run_times": {"this_property": ["r²SCAN+SOC single point with band energies (10 atoms, 48 k-points, with a search for the band edges over many further k-points): 2.1 min on 16 vCPUs (AMD EPYC)."]}}